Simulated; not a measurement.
{"formula": "CrPSeS3", "space_group": "C2/m", "property": "magnetic ground state among collinear orders", "method": {"name": "r²SCAN+rVV10", "program": "dft", "known_error": "On insulators without a U in our tests, it told rightly whether a magnet has a net moment or is an antiferromagnet in 124 of 135, missed measured ordered moments by 0.4 μB on average, and gave an order to 9 of 22 that really have none. Its competing phases and elements may have used one too. Put on one zero, their energies agreed within 0.13 meV per atom in nine of ten, but about one magnetic run in fifty ended in another state."}, "notes": ["The moments are spins alone, and a site's is that within a sphere whose radius is about 0.4 of its atom's shortest bond.", "A label such as S1 counts that element's sites, in the structure's order.", "Without a U, the gap in r²SCAN+rVV10 of a compound with moments on an open d shell can be several times too narrow."], "caution": "Some of these results are doubtful; see the notes after them.", "values": {"magnetic_order": "antiferromagnetic", "kind_of_order_is_decided_in_this_method": true, "net_moment_μB_per_formula_unit": 0.0, "site_moments_μB": {"Cr": [2.72, -2.72], "Se": [0.06, -0.06], "S1": [0.05, -0.05]}, "list_of_orders": [{"order": "spins opposed in none of the Cr–Cr pairs at 3.55 Å, none at 3.85 Å, none at 5.60 Å and all at 6.18 Å", "energy_meV_per_magnetic_atom": -1.0}, {"order": "the ground state's order (spins opposed in none of the Cr–Cr pairs at 3.55 Å, none at 3.85 Å, all at 5.60 Å and none at 6.18 Å)", "energy_meV_per_magnetic_atom": -0.8}, {"order": "spins opposed in none of the Cr–Cr pairs at 3.55 Å, none at 3.85 Å, all at 5.60 Å and all at 6.18 Å", "energy_meV_per_magnetic_atom": -0.5}, {"order": "parallel spins", "energy_meV_per_magnetic_atom": 0}, {"order": "spins opposed in all of the Cr–Cr pairs at 3.55 Å, none at 3.85 Å, half at 5.60 Å and all at 6.18 Å", "energy_meV_per_magnetic_atom": 6.2}]}, "structure": {"cell": {"a": 11.202, "b": 7.388, "c": 6.185, "beta": 90.9}, "sites": [["Cr", "4g", 0, 0.24, 0], ["P", "4i", 0.1979, 0, 0.837], ["Se", "4i", 0.3978, 0, 0.7947], ["S", "4i", 0.1262, 0, 0.1467], ["S", "8j", 0.1347, 0.2312, 0.7042]], "relaxed_in": "r²SCAN+rVV10", "starting_structure": "a calculated one from the Open Quantum Materials Database"}, "ground_state": {"method": "r²SCAN+rVV10", "program": "dft", "energy_above_hull_meV_per_atom": 0}, "notes_on_the_results": {"notes": ["By their coarse meshes of k-points, the list's energies can be several meV off.", "Spins are parallel out to 3.84 Å, and opposed in all of the Cr–Cr pairs at 5.60 Å and in none at 6.18 Å. The spins form alternating (100) layers, 5.6 Å apart.", "This is the lowest state found from 13 collinear starts. The list's distances and energies, per Cr, are from rougher runs with fewer k-points, on the structure relaxed from parallel spins. With the two compared states relaxed and with the full k-points, this state lies 0.9 meV per Cr below parallel spins. The order that is lowest in the list has no final run to set against this one, so the pattern of the opposed spins is in doubt. The list leaves out further states, from +6.4 up."]}}